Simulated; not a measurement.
{"formula": "C12H14N2O", "space_group": "P2_1", "property": "Bader charges", "method": {"name": "r²SCAN+rVV10, with Bader's analysis of the density", "program": "our DFT code", "known_error": "In our tests on over 100 crystals, our DFT code's and VASP's mean charges of an element differed by 0.01 e in the median, and by about 0.3 e at most, in perchlorates, where our DFT code's match a calculation with all the electrons."}, "notes": ["Sites are numbered by element in the order of the structure's list, and are given only where an element's atoms differ by 0.05 e or more.", "A Bader charge is not an oxidation state: in a salt it's usually smaller, and in an alloy it also counts how the atoms share the space.", "Our own script averages the atoms' charges, and gives any maximum of the density on a bond between two like atoms of a non-metal or metalloid to those atoms.", "The remaining notes are on the crystal's structure and ground state.", "In a crystal of molecules, the gap in r²SCAN+rVV10 was typically 35 to 45% narrower than by G₀W₀ in our tests."], "values": {"mean_charges_e": {"C": 0.21, "H": 0.1, "O": -1.21, "N": -1.32}, "charges_of_unlike_sites_e": {"C1": 1.06, "C2": 0.33, "C3": 0.44, "C4": -0.05, "C5": -0.05, "C6": -0.05, "C7": 0.37, "C8": -0.02, "C9": -0.06, "C10": 0.56, "C11": 0.01, "C12": -0.07, "H1": 0.12, "H2": 0.05, "H3": 0.1, "H4": 0.05, "H5": 0.1, "H6": 0.05, "H7": 0.62, "H8": 0.05, "H9": 0.02, "H10": 0.02, "H11": 0.06, "H12": 0.04, "H13": 0.02, "H14": 0.05}, "mean_basin_volumes_Å3": {"C": 10.0, "H": 6.2, "O": 16.8, "N": 13.3}}, "structure": {"cell": {"a": 7.787, "b": 5.848, "c": 11.439, "beta": 90.06}, "sites": [["C", "2a", 0.02, 0, 0.3932], ["C", "2a", 0.063, 0.3407, 0.3188], ["C", "2a", 0.1095, 0.7994, 0.6711], ["C", "2a", 0.1687, 0.8899, 0.9902], ["C", "2a", 0.221, 0.0334, 0.0803], ["C", "2a", 0.244, 0.6758, 0.9768], ["C", "2a", 0.3284, 0.1075, 0.369], ["C", "2a", 0.3497, 0.9663, 0.1581], ["C", "2a", 0.3701, 0.6055, 0.0553], ["C", "2a", 0.4121, 0.2751, 0.454], ["C", "2a", 0.416, 0.1268, 0.2499], ["C", "2a", 0.4217, 0.749, 0.1457], ["H", "2a", 0.0482, 0.8337, 0.4295], ["H", "2a", 0.0709, 0.9475, 0.9294], ["H", "2a", 0.1336, 0.4858, 0.2858], ["H", "2a", 0.1645, 0.2021, 0.0884], ["H", "2a", 0.215, 0.9122, 0.6916], ["H", "2a", 0.2053, 0.565, 0.9053], ["H", "2a", 0.2847, 0.3764, 0.5923], ["H", "2a", 0.3429, 0.9337, 0.4025], ["H", "2a", 0.3875, 0.4502, 0.4237], ["H", "2a", 0.4038, 0.3033, 0.2197], ["H", "2a", 0.4312, 0.4406, 0.044], ["H", "2a", 0.4474, 0.5946, 0.7357], ["H", "2a", 0.4488, 0.7483, 0.5521], ["H", "2a", 0.4774, 0.1961, 0.7943], ["O", "2a", 0.3581, 0.2445, 0.5703], ["N", "2a", 0.1352, 0.5857, 0.6244], ["N", "2a", 0.1438, 0.1479, 0.3605]], "relaxed_in": "r²SCAN+rVV10", "starting_structure": "a measured one from the Crystallography Open Database"}, "ground_state": {"method": "r²SCAN+rVV10", "program": "our DFT code", "energy_above_hull_meV_per_atom": 169, "magnetic_order": "none"}, "notes_on_the_results": {"notes": ["The basins leave out 4% of the cell, where the density is under 0.001 electrons per bohr³.", "The remaining notes are on the crystal's structure and ground state.", "Its volume ends 8% smaller than in the measured structure from which it began. The calculation leaves out thermal and zero-point expansion."]}, "run_times": {"this_property": ["Our DFT code, r²SCAN+rVV10 single point with Bader charges (58 atoms, 80 k-points): 39 s on 16 vCPUs (AMD EPYC)."]}}